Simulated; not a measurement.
{"formula": "Sr2V(BO3)2", "space_group": "R-3m", "property": "band gap and magnetic moments under pressure", "method": {"name": "r²SCAN+U (U = 1 eV on V), from cells of slightly less and more volume with the shape and atoms relaxed, at 0 K", "program": "dft", "known_error": "In our tests of r²SCAN on nine mostly stiff crystals without moments, the gap's dE/d ln V was on average 1.0 eV from the measured one and its dE/dP 7 meV per GPa, though a soft crystal's error per GPa can be many times that, and those tests say nothing of a magnet's slopes."}, "notes": ["The remaining notes are on the crystal's structure and ground state.", "In our tests on oxides, the gap in r²SCAN with a U missed measured ones by 0.5 eV on average, and was about as often too wide as too narrow.", "r²SCAN+U can choose the wrong magnetic order, or give one to a crystal that really has none."], "caution": "Some of these results are doubtful; see the notes after them.", "structure": {"cell": {"a": 5.206, "c": 16.4}, "sites": [["Sr", "6c", 0, 0, 0.219], ["V", "3a", 0, 0, 0], ["B", "6c", 0, 0, 0.4166], ["O", "18h", 0.1528, 0.8472, 0.5825]], "relaxed_in": "r²SCAN+U (U = 1 eV on V)", "starting_structure": "a calculated one from the Alexandria database"}, "values": {"gap_slope_with_pressure_meV_per_GPa": null, "gap_slope_with_log_volume_eV": null, "least_direct_gap_slope_with_log_volume_eV": null, "log_moment_slope_with_log_volume": null, "hydrostatic_bulk_modulus_GPa": null}, "ground_state": {"method": "r²SCAN+U", "program": "dft", "energy_above_hull_meV_per_atom": 12, "band_gap_eV": 2.2, "magnetic_order": "antiferromagnetic"}, "notes_on_the_results": {"notes": ["Under pressure the cell has a strain that costs next to nothing, so no slope is given.", "A small strain leads to a lower energy, so the structure may be unstable, and these results are for it with its symmetry kept.", "The remaining notes are on the crystal's structure and ground state.", "The lowest calculated mixture of competing phases rests on the fitted energy of V, with which that metal's compounds are usually off by 0.1 eV for each of its atoms, and seldom by over 0.3. Alloys and other metal-rich compounds of V are left out in r²SCAN+U, and one of them might lower the mixture."]}, "run_times": {"this_property": ["r²SCAN+U relaxation in a fixed cell, 5 runs (22 atoms, 150 k-points, spin-polarised): from 23 s (2 steps) to 62 s (11 steps) on 16 vCPUs (AMD EPYC), summing to 4.0 min."]}}